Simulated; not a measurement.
{"formula": "Ca4Al6O12(SO4)", "space_group": "I-4", "property": "surface energy and band edges", "of": {"face": "(2 1 1)", "terminations": ["half a plane of O, with O (out of CaO) at 0.71 Å, Ca at 0.89 Å and AlO at 1.33 Å beneath it as cut", "O, with Ca (out of CaO) at 0.52 Å, O at 0.99 Å, half a plane of O at 1.22 Å and Al2O at 1.63 Å beneath it as cut"]}, "method": {"name": "r²SCAN on a slab", "program": "dft"}, "notes": ["The cut isn't flat, but goes round some atoms.", "The slab's two sides differ, so its energy and stress are their means, and any pair of numbers is in the order of the terminations.", "The slab is bare and stoichiometric. A learned potential (PET-OMat) chose its cut and starting positions, from which r²SCAN relaxed it, with its middle held.", "The remaining notes are on the crystal's structure and ground state.", "The gap in r²SCAN is typically 20 to 30% too narrow, by our tests."], "caution": "Some of these results are doubtful; see the notes after them.", "structure": {"cell": {"a": 9.232, "c": 9.31}, "sites": [["Ca", "8g", 0.2032, 0.2689, 0.0317], ["Al", "2a", 0, 0, 0], ["Al", "2b", 0, 0, 0.5], ["Al", "8g", 0.0131, 0.2489, 0.7458], ["S", "2c", 0, 0.5, 0.25], ["O", "8g", 0.0156, 0.3697, 0.1585], ["O", "8g", 0.0283, 0.841, 0.9057], ["O", "8g", 0.0701, 0.1474, 0.5978], ["O", "8g", 0.1477, 0.663, 0.7008]], "relaxed_in": "r²SCAN", "starting_structure": "a calculated one from the Alexandria database", "slab": {"atoms": 135, "thickness_A": 18.9, "surface_cell": {"a": 8.02, "b": 13.11, "gamma": 89.6}}}, "values": {"mean_surface_energy_J_per_m2": null, "ionisation_energy_eV": null, "electron_affinity_eV": null}, "ground_state": {"method": "r²SCAN", "program": "dft", "energy_above_hull_meV_per_atom": 18, "magnetic_order": "none"}, "notes_on_the_results": {"notes": ["More than 3.5 Å below the face, neighbouring atoms move 1.2 Å against each other as the slab relaxes, so it may no longer be a piece of this crystal. So its figures are unreliable, and none is given as a value.", "The cut breaks 6.7 Ca–O (2.29 to 2.64 Å) and 3.8 Al–O (1.74 to 1.76 Å) bonds per nm², besides 1.0 Ca–O (3.00 Å) contacts, for the two new faces together.", "The remaining notes are on the crystal's structure and ground state.", "Another structure of this formula, one from the Materials Project in space group Aem2, lies 8 meV per atom below the crystal."], "on_the_method": {"known_error": "None applies, since it gives no value."}}, "run_times": {"this_property": ["The learned potential PET-OMat, first guess at the structure, which DFT may not use (27 atoms): 14 s on 4 vCPUs (AMD EPYC).", "The learned potential PET-OMat, screening and relaxations of candidate slabs, 7 runs: from 2.6 min (at most 128 atoms, 1 face) to 14 min (at most 128 atoms, 12 faces) on 16 vCPUs, summing to 44 min.", "r²SCAN single point, 31 runs: from 11 s (27 atoms, 42 k-points) to 16 min (135 atoms, 35 k-points, cell with vacuum) on 16 vCPUs, summing to 1.9 h.", "r²SCAN single point, 5 runs (27 atoms): from 23 s (54 k-points) to 39 s (42 k-points) on 4 vCPUs (AMD EPYC), summing to 2.6 min.", "r²SCAN relaxation in a fixed cell, 2 runs (4 k-points, cell with vacuum): 74 s (81 atoms, 8 steps) and 3.1 min (135 atoms, 11 steps) on 16 vCPUs (AMD EPYC).", "r²SCAN single point with band energies (135 atoms, 6 k-points, bands at 17 k-points, cell with vacuum): 4.5 min on 16 vCPUs (AMD EPYC).", "r²SCAN single point with band energies, 2 runs (27 atoms, bands at 1 k-point): 10 s (16 k-points) and 13 s (3×3×3 k-mesh) on 4 vCPUs (AMD EPYC).", "HSE06 single point (27 atoms, 16 k-points): 14 s on 16 vCPUs (AMD EPYC).", "Together these used 45 vCPU-hours.", "These runs were for 9 cuts of its faces together."]}}